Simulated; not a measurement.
{"formula": "MgBeS2", "space_group": "P-4m2", "property": "Bader charges", "method": {"name": "r²SCAN, with Bader's analysis of the density", "program": "our DFT code", "known_error": "In our tests on over 100 crystals, our DFT code's and VASP's mean charges of an element differed by 0.01 e in the median, and by about 0.3 e at most, in perchlorates, where our DFT code's match a calculation with all the electrons."}, "notes": ["A Bader charge is not an oxidation state: in a salt it's usually smaller, and in an alloy it also counts how the atoms share the space.", "Our own script averages the atoms' charges, and gives any maximum of the density on a bond between two like atoms of a non-metal or metalloid to those atoms.", "The remaining notes are on the crystal's structure and ground state.", "The gap in r²SCAN is typically 20 to 30% too narrow, by our tests."], "values": {"mean_charges_e": {"Mg": 1.67, "Be": 1.68, "S": -1.67}, "mean_basin_volumes_Å3": {"Mg": 6.1, "Be": 2.2, "S": 32.5}}, "structure": {"cell": {"a": 3.669, "c": 5.435}, "sites": [["Mg", "1a", 0, 0, 0], ["Be", "1c", 0.5, 0.5, 0.5], ["S", "2g", 0, 0.5, 0.2881]], "relaxed_in": "r²SCAN", "starting_structure": "a calculated one from the Alexandria database"}, "ground_state": {"method": "r²SCAN", "program": "our DFT code", "energy_above_hull_meV_per_atom": 104, "magnetic_order": "none"}, "run_times": {"this_property": ["Our DFT code, r²SCAN single point with Bader charges (4 atoms, 490 k-points): 6 s on 4 vCPUs (AMD EPYC)."]}}